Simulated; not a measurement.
{"formula": "La2FePtO6", "space_group": "P-1", "property": "relaxed structure and formation energy", "method": {"name": "r²SCAN+U (U = 2.5 eV on Fe)", "program": "dft", "known_error": "On oxides and halides with a U in our tests, it missed measured formation enthalpies by 0.03 eV per atom and volumes by 1% on average. Its competing phases and elements may have used any of our builds. Put on one zero, their energies agreed within 0.13 meV per atom in nine of ten, but about one magnetic run in fifty ended in another state."}, "notes": ["A learned potential took the relaxation's first steps, and DFT finished it. No distortion of lower symmetry was looked for, except any that an order of spins or orbitals brings, so the crystal may be unstable against one.", "The values with spin–orbit coupling rest on a further run, with no atom moved and the spins started along c. All the others leave it out.", "The hull is built from a list of measured and predicted phases of these elements, in the same method. Most of those were relaxed by a learned potential and then loosely by DFT, which in a few left the potential's cell as it was.", "The energies of the metals with a U, and of O₂, F₂ and Cl₂, each have a shift that is fitted to measured formation enthalpies.", "A label such as O1 counts that element's sites, in the structure's order.", "Through its 9 O, La shares faces with 1 Fe and 1 Pt, edges with 6 La, 3 Fe and 3 Pt, and corners with 6 La. Through its 6 O, Fe shares faces with 2 La, edges with 6 La, and corners with 6 Pt. Through its 6 O, Pt shares faces with 2 La, edges with 6 La, and corners with 6 Fe.", "The formation energy is relative to double hcp La, Fe's fitted energy, fcc Pt and O₂'s fitted energy.", "Our list of phases has no other structure of this formula, so none was compared.", "Its gap is called direct or indirect in the zone of the magnetic cell, which is twice as large as the crystal's primitive cell and folds its bands.", "In our tests on oxides, the gap in r²SCAN with a U missed measured ones by 0.5 eV on average, and was about as often too wide as too narrow.", "r²SCAN+U can choose the wrong magnetic order, or give one to a crystal that really has none."], "caution": "Some of these results are doubtful; see the notes after them.", "structure": {"cell": {"a": 5.555, "b": 5.676, "c": 5.589, "alpha": 119.85, "beta": 118, "gamma": 91.24}, "sites": [["La", "2i", 0.246, 0.7603, 0.4983], ["Fe", "1a", 0, 0, 0], ["Pt", "1e", 0.5, 0.5, 0], ["O", "2i", 0.1872, 0.2073, 0.8951], ["O", "2i", 0.2464, 0.3513, 0.5144], ["O", "2i", 0.3238, 0.815, 0.1184]], "relaxed_in": "r²SCAN+U (U = 2.5 eV on Fe)", "before_relaxation": {"source": "a calculated one from the Alexandria database", "space_group": "P-1", "cell": {"a": 5.639, "b": 5.691, "c": 5.698, "alpha": 119.66, "beta": 118.88, "gamma": 90.95}, "sites": [["La", "2i", 0.2448, 0.764, 0.4969], ["Fe", "1a", 0, 0, 0], ["Pt", "1e", 0.5, 0.5, 0], ["O", "2i", 0.1897, 0.1916, 0.8804], ["O", "2i", 0.2483, 0.3579, 0.5143], ["O", "2i", 0.319, 0.8115, 0.1262]]}}, "values": {"formation_energy_eV_per_atom": -2.506, "energy_above_hull_meV_per_atom": 82, "band_gap_eV": 1.51, "gap_is_direct": false, "least_direct_gap_eV": 1.55, "density_g_per_cm3": 8.15, "volume_Å3_per_atom": 12.72, "magnetic_order": "antiferromagnetic", "kind_of_order_is_decided_in_this_method": true, "net_moment_μB_per_formula_unit": 0.0, "formation_energy_with_spin_orbit_eV_per_atom": -2.515, "band_gap_with_spin_orbit_eV": 1.56, "dimensions_of_bonding": 3, "is_polar": false, "nearest_neighbours_Å": {"Fe–O": 2.0, "Pt–O": 2.02, "La–O": 2.37}, "neighbours": {"La": "9 O at 2.37 to 3.13 Å [3 more O at 3.27 to 3.31 Å]", "Fe": "6 O (2 at 2.00, 2 at 2.11 and 2 at 2.14 Å) [FeO₆ octahedron, angles 86 to 94°]", "Pt": "6 O (4 at 2.02 and 2 at 2.04 Å) [PtO₆ octahedron, angles 86 to 94°]", "O1": "1 Fe at 2.00 Å, 1 Pt at 2.02 Å (Fe–O–Pt 155°) and 3 La (1 at 2.47, 1 at 2.56 and 1 at 3.12 Å)", "O2": "1 Pt at 2.04 Å, 1 Fe at 2.14 Å and 3 La (1 at 2.37, 1 at 2.75 and 1 at 2.93 Å)", "O3": "1 Pt at 2.02 Å, 1 Fe at 2.11 Å (Pt–O–Fe 153°) and 3 La (1 at 2.43, 1 at 2.51 and 1 at 3.13 Å)"}, "shortest_distances_of_other_pairs_Å": {"La–Fe": 3.39, "La–Pt": 3.41, "La–La": 3.86, "Fe–Pt": 3.93}, "lowest_mixture_of_other_formulas": [{"formula": "LaFeO3", "space_group": "Pnma", "share_of_atoms": 0.5, "formation_energy_eV_per_atom": -2.848, "structure_is_from": "the Materials Project"}, {"formula": "La2Pt2O5", "space_group": "P4_2/m", "share_of_atoms": 0.257, "formation_energy_eV_per_atom": -2.462, "structure_is_by_analogy": true}, {"formula": "La3Pt3O11", "space_group": "Pn-3", "share_of_atoms": 0.243, "formation_energy_eV_per_atom": -2.187, "structure_is_from": "the Materials Project"}], "energy_above_that_mixture_meV_per_atom": 82}, "notes_on_the_results": {"notes": ["Occupations of the d shells' natural orbitals, out of 1 for each spin, with U = 2.5 eV on Fe: Fe, majority 1.00 × 2, 0.99, 0.97 × 2 and minority 0.95, 0.14, 0.09, 0.06, 0.05.", "The electrons with a U may settle in several states, and this is the lowest that a search found in this cell."]}, "run_times": {"relaxation_and_ground_state": ["The learned potential PET-OMat, first guess at the structure, which DFT may not use (10 atoms): 9 s on 4 vCPUs (AMD EPYC).", "r²SCAN+U single point, 7 runs: from 10 s (10 atoms, 4×4×4 k-mesh, light settings) to 29 s (10 atoms, 4×4×4 k-mesh, spin-polarised) on 4 vCPUs (AMD EPYC), summing to 2.5 min.", "r²SCAN+U single point, 7 runs (20 atoms, 32 k-points, spin-polarised, light settings): 11 to 14 s each on 16 vCPUs (AMD EPYC), summing to 85 s.", "r²SCAN+U search for the lowest filling of the orbitals, 2 runs (spin-polarised, light settings): 21 s (20 atoms, 12 k-points) and 69 s (10 atoms, 3×3×3 k-mesh) on 4 vCPUs (AMD EPYC).", "r²SCAN+U relaxation, 4 runs (spin-polarised): from 31 s (10 atoms, 4×4×4 k-mesh, 9 steps) to 1.9 min (20 atoms, 196 k-points, 7 steps) on 16 vCPUs (AMD EPYC), summing to 3.6 min.", "r²SCAN+U single point with band energies, 4 runs (20 atoms, spin-polarised): from 13 s (24 k-points, bands at 13 k-points) to 64 s (196 k-points, bands at 145 k-points) on 16 vCPUs (AMD EPYC), summing to 2.7 min.", "r²SCAN+U+SOC single point with band energies (20 atoms, 24 k-points, bands at 13 k-points): 35 s on 16 vCPUs (AMD EPYC).", "Together these used 2.5 vCPU-hours."]}}